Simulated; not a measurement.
{"formula": "Mg3Ir4Sn", "space_group": "Pmmm", "property": "Mössbauer parameters", "of": {"nucleus": "119Sn"}, "method": {"name": "r²SCAN", "program": "dft", "known_error": "In our tests its isomer shifts missed 27 measured ones by 0.12 mm/s on average, and its splittings were typically a quarter off, and too large for tin(II)."}, "notes": ["The parameters are for atoms at rest. Velocities are for the γ ray of 23.87 keV. The splitting has the sign of eQVzz, for the excited level's tabulated quadrupole moment Q of −132 mb (Stone, IAEA, INDC(NDS)-0833, 2021).", "The isomer shift is against CaSnO₃ or SnO₂, from the density at the nucleus by a straight line that is fitted to the measured shifts of 27 sites. How well it ranks similar crystals hasn't been tested.", "Spin–orbit coupling is left out, which can move the gradients at and beside Ir and Sn. In our tests it moved some heavy elements' by next to nothing, and Bi's in Bi₂Se₃ by over half."], "structure": {"cell": {"a": 3.139, "b": 4.413, "c": 8.806}, "sites": [["Mg", "1a", 0, 0, 0], ["Mg", "2r", 0, 0.5, 0.2424], ["Ir", "1f", 0.5, 0.5, 0], ["Ir", "1h", 0.5, 0.5, 0.5], ["Ir", "2s", 0.5, 0, 0.251], ["Sn", "1c", 0, 0, 0.5]], "relaxed_in": "r²SCAN", "starting_structure": "a calculated one from the Alexandria database"}, "values": {"sites": {"Sn": {"isomer_shift_mm_per_s": 1.05, "quadrupole_splitting_mm_per_s": -0.47, "Vzz_1e21_V_per_m2": 5.49, "asymmetry": 0.43, "Vzz_axis": "along a"}}}, "ground_state": {"method": "r²SCAN", "program": "dft", "energy_above_hull_meV_per_atom": 49, "magnetic_order": "none"}, "notes_on_the_results": {"notes": ["By Löwdin's projections, Sn's valence shell holds 1.30 s and 2.95 p electrons, of which the p orbital along the axis of Vzz holds 0.87 electrons, and the two across it 1.04 each on average. These counts move charge from anions to cations, so they compare only between sites with like neighbours, and to about 0.03 electron. In our tests an imbalance of under 0.2 electron followed the gradient poorly. In a few test crystals an s electron was worth about +3.6 mm/s of shift, and a p electron −0.4."]}, "run_times": {"this_property": ["r²SCAN single point with electric field gradients, 2 runs (8 atoms): 14 s (1,400 k-points) and 23 s (3,276 k-points) on 16 vCPUs (AMD EPYC).", "r²SCAN single point (8 atoms, 704 k-points): 39 s on 4 vCPUs (AMD EPYC).", "Together these used 12 vCPU-minutes."]}}